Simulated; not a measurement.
{"formula": "InAs", "space_group": "F-43m", "property": "relaxed structure and ground state", "method": {"name": "r²SCANh", "program": "dft", "in_general": "The crystal is relaxed with density functional theory in a plane-wave PAW code, using r²SCANh, a hybrid of r²SCAN with a tenth of exact exchange, with spin. DFT starts from a learned potential's guess (PET-MAD or PET-OMat) where that lies near the starting structure, and from the starting structure too where the guess goes far. A few collinear magnetic orders are tried wherever a moment survives, and the relaxation keeps the starting symmetry unless such an order lowers it. All this is at 0 K, for perfectly ordered crystals, without zero-point energy, spin–orbit coupling, a Hubbard U or long-range dispersion forces. Here r²SCAN relaxes each crystal first and searches its magnetic orders. r²SCANh then relaxes it again on a coarser k-mesh, and its energy is corrected to the usual mesh by the change that r²SCAN shows between the two. That leaves an error of about 2 meV per atom in an insulator, and up to 20 in a metal. Where both functionals give a crystal no moments and a gap of over 0.15 eV, and r²SCAN shows that the coarser mesh displaces its structure, that is corrected in the same way."}, "structure": {"cell": {"a": 6.091}, "sites": [["In", "4a", 0, 0, 0], ["As", "4c", 0.25, 0.25, 0.25]], "relaxed_in": "r²SCANh", "starting_structure": "a measured one from the Crystallography Open Database", "before_relaxation": {"space_group": "F-43m", "cell": {"a": 6.048}, "sites": [["In", "4a", 0, 0, 0], ["As", "4c", 0.25, 0.25, 0.25]]}}, "values": {"volume_Å3_per_atom": 28.24, "density_g_per_cm3": 5.58, "formation_energy_eV_per_atom": -0.42, "band_gap_eV": 0.53, "least_direct_gap_eV": 0.53, "magnetic_order": "none"}, "measured": ["Measured at an unlisted temperature: a = 6.048 Å (Iandelli, Gazzetta Chimica Italiana 71, 58, 1941; COD 1537448). Cells that old were often given in kX units, and so may be 0.2% too short. The relaxed volume is 2.1% larger."], "notes_on_the_results": {"notes": ["Relaxed InAs: space group F-43m, 2 atoms in the primitive cell, 28.24 Å³ per atom, 5.58 g/cm³", "Neighbours: In has 4 As at 2.64 Å [InAs₄ tetrahedron]. As has 4 In at 2.64 Å.", "Formation energy: −0.420 eV per atom, from tetragonal In (space group I4/mmm) and grey As (space group R-3m).", "Magnetism: no moments.", "r²SCAN had relaxed the crystal to 28.50 Å³ per atom.", "Band gap (r²SCANh): 0.53 eV, direct, at Γ. On this structure r²SCAN's gap is 0.13 eV, and direct."]}, "run_times": {"this_calculation": ["The learned potential PET-MAD, first guess at the structure, which DFT may not use (2 atoms): 10 s on 4 vCPUs (AMD EPYC).", "r²SCAN single point, 5 runs (2 atoms): from 2 s (1,024 k-points, light settings) to 10 s (6×6×6 k-mesh, spin-polarised) on 4 vCPUs (Intel Xeon), summing to 23 s.", "r²SCAN relaxation, 2 runs (2 atoms): 20 s (12×12×12 k-mesh, 4 steps) and 32 s (16×16×16 k-mesh, 2 steps) on 4 vCPUs (Intel Xeon).", "r²SCANh relaxation (2 atoms, 9×9×9 k-mesh, 4 steps): 62 s on 16 vCPUs (Intel Xeon).", "r²SCAN single point with band energies, 3 runs (2 atoms, 7×7×7 k-mesh): from 2 s (bands at 8 k-points) to 3 s (bands at 83 k-points) on 4 vCPUs (Intel Xeon), summing to 7 s.", "r²SCANh single point (2 atoms, 7×7×7 k-mesh): 7 s on 16 vCPUs (Intel Xeon).", "r²SCANh single point with band energies, 2 runs (2 atoms, 7×7×7 k-mesh): 9 s (bands at 1 k-point) and 11 s (bands at 2 k-points) on 16 vCPUs (Intel Xeon).", "Together these used 30 vCPU-minutes."]}}